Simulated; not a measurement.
{"formula": "Ga2Se3", "space_group": "Cc", "property": "point defect", "of": {"defect": "interstitial Ga"}, "method": {"name": "HSE06 supercell at one k-point, with the atoms held where r²SCAN left them after a search in PBEsol, and corrected for its size", "program": "VASP 6.6.1, with our DFT code for the band gap and the permittivities, and pydefect 0.10.1 for the correction", "known_error": "This sort of defect wasn't checked systematically, but donors' levels deeper than 0.1 eV were 0.3 eV from measured ones on average, and anion vacancies' 0.5 eV."}, "notes": ["Charges from +3 to −1 were calculated, in a supercell of 50 atoms whose images lie 10.9 Å apart. There, at one mean-value k-point, away from Γ, VASP relaxed 16 defect structures with PBEsol, and then, with r²SCAN, the best at each charge that the defect held. A relaxation stops, often at its first step in the second functional, once it is predicted to gain under 4 meV more in the first or 8 meV in the second, and that gain is counted. One that runs out of steps may have up to 50 meV left. The size correction (after Kumagai and Oba) uses a static permittivity of 9.5 to 12.0 by axis.", "Only its likeliest places were calculated, so a lower one may have been missed. Only the nearest neighbours are listed, so longer bonds may be left out.", "The remaining notes are on the crystal's structure and ground state.", "The gap in r²SCAN is typically 20 to 30% too narrow, by our tests."], "caution": "Some of these results are doubtful; see the notes after them.", "structure": {"cell": {"a": 6.727, "b": 11.829, "c": 6.696, "beta": 108.6}, "sites": [["Ga", "4a", 0, 0.085, 0], ["Ga", "4a", 0.032, 0.2514, 0.5036], ["Se", "4a", 0.1342, 0.4146, 0.3631], ["Se", "4a", 0.145, 0.2565, 0.8898], ["Se", "4a", 0.1617, 0.0782, 0.3849]], "relaxed_in": "r²SCAN", "starting_structure": "a measured one from the Crystallography Open Database"}, "values": {"host_band_gap_eV": 2.11, "stable_charges": [3, 1, -1], "further_charges_may_be_stable": true, "transition_levels": [{"charges": "+3/+1", "above_valence_band_eV": 1.06, "below_conduction_band_eV": 1.05}, {"charges": "+1/-1", "above_valence_band_eV": 2.08, "below_conduction_band_eV": 0.03}]}, "ground_state": {"method": "r²SCAN", "program": "our DFT code", "energy_above_hull_meV_per_atom": 0, "magnetic_order": "none"}, "notes_on_the_results": {"notes": ["VASP then ran HSE06 on five of the defect's structures and on the perfect cell, with the atoms held. Those are the states that were stable in r²SCAN or might become so, and the hybrid hasn't tested any other charge. The valence-band top is the perfect cell's highest level, moved by r²SCAN's step from its k-point to the true top, and the gap of 2.1 eV is HSE06's by our DFT code.", "As the Fermi level rises through the gap, the defect's charge goes from +3 to +1, then −1. (+3/+1) lies 1.06 eV above the valence-band top and 1.05 eV below the conduction-band bottom. It takes more than one electron at once (negative U), and there the charge +2 lies 0.19 eV higher. (+1/−1) lies 2.08 eV above the valence-band top and 0.03 eV below the conduction-band bottom. It takes more than one electron at once, but there the charge 0 lies 0.01 eV higher by a hydrogen-like estimate, so near that a negative U isn't shown.", "Counting from the valence-band top, the study from r²SCAN's energies, in the same gap, has (+3/+1) at 0.99 eV; (+1/0) at 1.87 eV; (0/−1) at 1.98 eV.", "At a charge of +3, it has 4 Se at 2.41 to 2.47 Å. At a charge of +1, it has 5 Se at 2.52 to 2.96 Å and 1 Ga at 2.92 Å. At a charge of −1, it has 1 Ga at 2.47 Å and 3 Se at 2.48 to 2.68 Å, and one Se atom has moved 0.8 Å away from it.", "A charge of 0 came out stable in r²SCAN, and here its energy is only an estimate, so the level that skips it may be false.", "The level (+1/−1) lies so near the conduction-band bottom that the charge −1 may not be stable.", "The remaining notes are on the crystal's structure and ground state.", "Only estimates put some other structures of this formula higher, so one may still be lower. They rest partly on a stored DFT result in VASP's r²SCAN, shifted by a fit to the scale of our DFT code's r²SCAN, and partly on a structure that a learned potential relaxed, and DFT didn't."]}, "run_times": {"this_property": ["Our DFT code, r²SCAN single point (10 atoms, 36 k-points): 5 s on 4 vCPUs (AMD EPYC 9R05).", "Our DFT code, HSE06 single point with band energies (10 atoms, 36 k-points, bands at 1 k-point): 69 s on 16 vCPUs (AMD EPYC).", "Our DFT code, r²SCAN single point with band energies (10 atoms, 80 k-points, bands at 4 k-points): 47 s on 4 vCPUs (Intel Xeon).", "Our DFT code, r²SCAN DFPT Γ-point phonons, permittivity and Born charges with their ground state (10 atoms, 4×4×4 k-mesh, 6×6×6 k-mesh for the density and further k-points of its own for the field's response): 2.1 min on 16 vCPUs (AMD EPYC).", "pydefect, finite-size charge corrections, 22 runs: 2 to 4 s each on 4 vCPUs, summing to 56 s.", "Its runs, timed or not, include those on the perfect crystal, and the semilocal search for the defect's structures."]}}